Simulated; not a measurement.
{"formula": "CrNi4", "space_group": "I4/m", "property": "electric field gradients and quadrupole couplings", "method": {"name": "r²SCAN", "program": "our DFT code", "known_error": "In our tests on 74 crystals, none a known magnet or with a U, 83 quadrupole couplings lay typically 10% from the measured ones, but small ones can be far off, and in four salts with nearly degenerate d orbitals Fe's Mössbauer splittings were mostly 1.6 to 3 times too large."}, "notes": ["The gradients are for atoms at rest. Vzz is the tensor's principal value of largest size. A coupling is the size of eQVzz/h, for the isotope's tabulated quadrupole moment Q (Stone, IAEA, INDC(NDS)-0833, 2021).", "The gradient at Ni is less sure than the known error says. In our repeats of gradients over 0.3 × 10²¹ V/m² that passed our other checks, our DFT code's and VASP's sizes differed by over a quarter at 17 of 48 sites of Ni and 12 of 44 of Ir, against 4% of all others.", "The gradients are those of the magnetic state, whose order, uneven filling of the orbitals or slight distortion can give a site a gradient or an asymmetry that the structure's symmetry forbids. Where it makes a site's atoms differ, the largest is given. An NQR line leaves out the hyperfine field of that order, which would split it.", "The remaining notes are on the crystal's structure and ground state.", "r²SCAN puts the magnetic metals Cr, Fe and Co too low in energy beside many of their compounds, so one that has been made can seem unstable, most of all where that element is among its competing phases.", "r²SCAN can give a metal moments that are too large, or that the real one lacks, and can choose the wrong order."], "caution": "Some of these results are doubtful; see the notes after them.", "structure": {"cell": {"a": 5.565, "c": 3.491}, "sites": [["Cr", "2a", 0, 0, 0], ["Ni", "8h", 0.1982, 0.4007, 0]], "relaxed_in": "r²SCAN", "starting_structure": "a calculated one, made by putting other elements into a structure from the Materials Project or the Crystallography Open Database and relaxing it with the learned potential PET-OMat"}, "values": {"sites": {"Cr": {"Vzz_1e21_V_per_m2": -0.56, "asymmetry": 0.0, "Vzz_axis": "along c", "isotope": "53Cr", "quadrupole_coupling_size_MHz": 2.04, "highest_NQR_line_MHz": 1.02}, "Ni": {"Vzz_1e21_V_per_m2": 1.82, "asymmetry": 0.66, "isotope": "61Ni", "quadrupole_coupling_size_MHz": 7.13, "highest_NQR_line_MHz": 3.81}}}, "ground_state": {"method": "r²SCAN", "program": "our DFT code", "energy_above_hull_meV_per_atom": 45, "magnetic_order": "antiferromagnetic"}, "notes_on_the_results": {"notes": ["By Löwdin's projections, Cr's d orbitals hold 5.15 electrons, and dxy + dx²−y² − (dxz + dyz)/2 − dz² is −0.01, with z along the axis of Vzz. These counts move charge from anions to cations, so they compare only between sites with like neighbours, and to about 0.03 electron. A positive imbalance makes Vzz more positive, but uneven p orbitals, which aren't counted, often outweigh it.", "At Ni, a coarser mesh of k-points may change the gradient by up to a quarter, or by 0.04 × 10²¹ V/m² where it is small."]}, "run_times": {"this_property": ["Our DFT code, r²SCAN single point with electric field gradients, 2 runs (10 atoms, spin-polarised): 1.7 min (1,664 k-points) and 3.6 min (3,630 k-points) on 16 vCPUs (AMD EPYC).", "Our DFT code, r²SCAN single point (10 atoms, 800 k-points, spin-polarised): 52 s on 16 vCPUs (AMD EPYC).", "Together these used 98 vCPU-minutes."]}}